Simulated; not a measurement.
{"series": "IrF6* + Al* → IrF5* + AlF*, on the clean faces of conductors", "what_changes": "the face", "about": "These values are gathered from the members' own records, and the series may have further members that aren't given here. A pair of members is compared in the methods that have both. The methods disagree on it if two put it in opposite orders, each by more than any stated margin, and it's otherwise too close to tell if one is within that margin. Signs are counted likewise. A percentage is null where the mean size is within the margin. Agreement between methods doesn't show that they're right.", "quantities": [{"quantity": "the reaction's energy, in eV", "methods_and_checks": ["Plane-wave PAW DFT. rev-vdW-DF2 made the structures and vibrations, from starts that learned potentials proposed, and r²SCAN+rVV10, optB88-vdW and RPBE are single points on those structures. optB88-vdW is close kin to rev-vdW-DF2, so their agreement shows little, and RPBE has no dispersion, so it binds large fragments too weakly. A star marks what is adsorbed. Each fragment is alone in its cell on a clean face, where a film that grows is crowded and rough. Energies are electronic, with no zero-point energy unless they say so. Against 9 binding energies of H, O and small molecules on Ru, Rh and Ir, derived from measurements, the mean absolute error was 0.33 eV (29% of the mean size) in rev-vdW-DF2, 0.49 (43%) in r²SCAN+rVV10, 0.33 (29%) in optB88-vdW and 0.29 (25%) in RPBE. In rev-vdW-DF2, all of them were too strong. RPBE's error is mostly that of NH₃ and two alkanes, which it binds too weakly or not at all. In rev-vdW-DF2, 7 differences between them of over 0.2 eV (0.61 on average) were 25% off, and 100% had the right sign. So rev-vdW-DF2 missed our pass mark (0.2 eV and 25%, with differences under 50% off and 85% right in sign). Trends between faces are barely tested. No measured case had a halogen, a precursor or a large ligand, or was on Mo or a compound. In all 26 whole reactions that were checked against tabulated enthalpies (of metal halides, carbonyls and RuO₄), all four methods put the way from the gaseous precursor to the film too far uphill, by a mean 1.6 to 1.9 eV a molecule (47% to 57% of the mean size). Their spread doesn't show this error, and how it's shared among the steps is unknown."], "members": [{"member": "Ir(111)", "note": "IrF6* is taken as it lands from the gas, with no full bond from its Ir to the slab. A form with one may be much lower, and may be the one in which it lands on another face.", "rev-vdW-DF2": -3.07, "r²SCAN+rVV10": -3.24, "optB88-vdW": -3.03, "RPBE": -2.83}, {"member": "IrAl(110)", "note": "IrF6* is taken as it lands from the gas, with no full bond from its Ir to the slab. A form with one may be much lower, and may be the one in which it lands on another face. IrF6* moves an atom of the slab by 1.48 Å, so it doesn't simply lie on the face as that was cut.", "rev-vdW-DF2": -3.69, "r²SCAN+rVV10": -3.68, "optB88-vdW": -3.6, "RPBE": -4.06}], "agreement": {"margin": 0.05, "all methods but RPBE": {"on_each_member's_sign": {"agree": 2, "disagree": 0}, "on_each_pair's_order": {"agree": 1, "disagree": 0}}, "all methods": {"on_each_member's_sign": {"agree": 2, "disagree": 0}, "on_each_pair's_order": {"agree": 1, "disagree": 0}}, "r²SCAN+rVV10 against rev-vdW-DF2": {"on_each_member's_sign": {"agree": 2, "disagree": 0}, "on_each_pair's_order": {"agree": 1, "disagree": 0}, "mean_difference": -0.08, "mean_absolute_difference_as_percent_of_the_mean_size": 2.7, "mean_absolute_difference_in_changes_between_members_as_percent_of_their_mean_size": 29.0}, "optB88-vdW against rev-vdW-DF2": {"on_each_member's_sign": {"agree": 2, "disagree": 0}, "on_each_pair's_order": {"agree": 1, "disagree": 0}, "mean_difference": 0.065, "mean_absolute_difference_as_percent_of_the_mean_size": 1.9, "mean_absolute_difference_in_changes_between_members_as_percent_of_their_mean_size": 8.1}, "RPBE against rev-vdW-DF2": {"on_each_member's_sign": {"agree": 2, "disagree": 0}, "on_each_pair's_order": {"agree": 1, "disagree": 0}, "mean_difference": -0.065, "mean_absolute_difference_as_percent_of_the_mean_size": 9.0, "mean_absolute_difference_in_changes_between_members_as_percent_of_their_mean_size": 98.4}}}]}